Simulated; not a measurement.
{"material": "amorphous SiO₂/largely crystalline HfO₂ with an oxide layer of 75% Y and 25% Rb", "family": "dipole layers between amorphous silica and largely crystalline hafnia", "design": {"dopant": "Y", "codopant": "Rb", "share": 25}, "added_cations_1e14_per_cm2": {"Rb": 1.81, "Y": 5.44}, "method": "Learned potentials made this structure. NEP89 quenched the two films, and PET-MAD relaxed them, and then, with every mass set to 25 u, melted the middle of the stack at 5000 K, held it at 3200 K for 4.5 ps, cooled it to 1400 K in 9 ps and then to 100 K, and relaxed it. r²SCAN at 500 eV (PAW, Γ point, dipole correction) then relaxed it for up to 12 steps, towards 0.12 eV/Å. Atoms tagged 0 stayed where the potentials put them, and those tagged 2 moved as one body. The undoped stacks' and crystalline oxides' values were calculated beforehand in the DFT code, with the same PAW files. A threshold shift is the vacuum step of a blank, which is the same stack with a layer of HfO₂, less this stack's.", "check_against_measurements": "This method missed its check: for six elements, differences between mean shifts were 0.32 V off, where 0.25 was allowed and predicting no change gives 0.44. That supports a large change's direction, and not its size. The other quantities are unchecked. No measured shift was compared for Rb. Measured with Y alone, in other stacks: −0.14 V for 0.1 nm of its oxide, and −0.22 V for 0.7 nm (Zheng et al., IEEE Transactions on Electron Devices, 2022).", "limits": "There is no silicon channel, gate metal or fixed charge, and the layer was put at the interface by hand. The potentials have no explicit long-range electrostatics. PET-MAD's energies favour large dipoles more than r²SCAN's do, so it probably exaggerates differences between layers. The slab's free faces can set its gap. The melt's height is fixed by an assumed volume for each oxide, which the added thickness mostly repeats.", "note": "This is one small glass. Its step scatters from glass to glass by 0.6 to 1.2 V, depending on the layer, so only the mean of many is a prediction. A state's shares are as the DFT code divides it among the atoms, and another division would give other shares.", "zero_of_the_shifts": "The blank only adds HfO₂ to HfO₂, which should shift nothing, yet its vacuum step lies 0.26 ± 0.05 V from that of the stack with no layer, for an unknown cause. So the zero of these shifts is unsure by about that much, and those from the blank were mostly more negative than the measured ones.", "threshold_shift_of_all_cells_V": {"mean": -1.014, "standard_error": 0.09, "cells": 125, "mean_from_the_stack_with_no_layer": -0.749}, "r2SCAN": {"vacuum_step_hafnia_less_silica_eV": -0.495, "slab_gap_eV": 3.907, "highest_filled_state_shares": {"Si": 0.01, "O": 0.96, "Hf": 0.01, "Y": 0.02, "Rb": 0.0}, "lowest_empty_state_shares": {"Si": 0.0, "O": 0.46, "Hf": 0.54, "Y": 0.0, "Rb": 0.0}, "threshold_shift_V": -1.437, "largest_force_left_eV_per_angstrom": 0.329, "dopants": {"Rb": {"effective_coordination_number": 5.38, "oxygen_bond_angstrom": 3.011, "share_of_its_oxygens_on_Si": 0.75, "share_of_its_oxygens_on_Hf": 0.33}, "Y": {"effective_coordination_number": 5.35, "oxygen_bond_angstrom": 2.271, "share_of_its_oxygens_on_Si": 0.39, "share_of_its_oxygens_on_Hf": 0.68}}, "Si_O_Si_bridges": 41, "oxygens_on_one_Si": 13, "O_O_bonds": 0}, "structure_from_the_learned_potentials": {"cell_angstrom": [10.5, 10.5, 29.0], "elements": "Si O O O O Si Si O O O Si O Si O O Si Si O Si Si O O O O O O O Si O O Si O O O O O O O Si O Si Si O O Si O Si O O O O Si O O O O Si O O O Si O O Si O O Si O O Si Si Si O Hf Hf O O O O O O O O Hf O Hf O O O O O Hf O Hf O Hf O O O O O Hf Hf O O Hf Hf O O O O O Hf Hf O O O O Hf Hf O O O O Hf Hf O O O O Hf Hf O O Hf Hf O Hf Hf O O O Hf O O Y O O O O Y O Y Rb O O Y Y Y O O Rb", "tags": "000001011011011100101010101100101100001101100101011011011110000110100100221222121111112221212121122121112212111222111122122112111222222112212211111111111111111111", "positions_angstrom": [[2.89, 8.423, 5.7], [7.888, 6.806, 6.049], [8.286, 2.009, 7.027], [9.665, 8.575, 5.552], [4.387, 8.602, 5.125], [3.039, 6.803, 16.411], [6.776, 9.222, 8.582], [5.946, 2.127, 10.456], [0.881, 5.998, 12.751], [8.072, 8.752, 7.718], [2.701, 9.206, 10.919], [10.409, 7.172, 10.586], [1.938, 3.24, 6.768], [7.175, 0.178, 9.139], [7.421, 10.101, 16.824], [8.959, 5.764, 9.844], [1.843, 8.073, 8.242], [3.144, 2.26, 6.288], [10.381, 8.597, 11.534], [1.388, 6.0, 6.242], [9.458, 1.459, 16.862], [4.971, 0.527, 5.535], [2.122, 5.303, 10.426], [1.742, 9.541, 5.343], [1.546, 0.73, 15.444], [8.966, 5.626, 8.237], [7.68, 6.093, 10.605], [8.839, 0.139, 16.124], [0.643, 9.047, 7.7], [0.4, 2.81, 6.463], [9.927, 0.864, 10.103], [2.182, 4.626, 6.005], [6.274, 7.998, 12.671], [4.075, 5.567, 16.267], [7.006, 9.18, 5.29], [5.868, 2.868, 5.98], [1.496, 6.551, 7.774], [10.315, 5.756, 5.945], [2.69, 3.929, 9.745], [6.185, 8.423, 9.867], [8.16, 8.385, 6.124], [7.028, 0.924, 10.552], [9.939, 9.749, 10.42], [10.125, 0.452, 6.073], [8.85, 5.644, 6.613], [0.461, 1.485, 11.215], [0.329, 9.528, 6.163], [2.358, 8.186, 9.732], [4.987, 1.571, 8.039], [3.42, 10.249, 17.095], [4.282, 3.932, 9.409], [9.874, 1.693, 7.044], [2.665, 0.248, 10.418], [6.499, 10.34, 11.666], [2.157, 7.042, 5.265], [8.54, 1.485, 10.738], [5.799, 8.82, 11.407], [2.617, 2.842, 10.949], [9.574, 8.548, 12.911], [5.635, 9.435, 7.455], [4.702, 1.822, 6.446], [6.578, 3.609, 8.341], [3.113, 8.473, 7.317], [0.723, 5.761, 11.215], [9.994, 9.539, 15.896], [1.97, 3.516, 8.352], [2.094, 1.402, 11.424], [10.328, 1.296, 8.529], [8.047, 4.34, 6.149], [5.397, 2.801, 9.078], [7.188, 3.207, 6.871], [5.518, 9.542, 5.842], [3.531, 2.06, 22.047], [0.03, 0.589, 23.44], [3.333, 6.532, 19.775], [7.027, 2.059, 22.052], [5.276, 4.547, 23.817], [5.282, 6.988, 23.868], [4.88, 8.129, 20.062], [5.283, 9.796, 23.813], [6.692, 5.051, 16.001], [1.536, 6.174, 16.109], [9.431, 5.991, 19.868], [3.493, 9.603, 19.046], [5.226, 2.883, 20.314], [0.201, 4.196, 19.499], [0.028, 4.587, 21.86], [0.025, 7.311, 22.055], [0.036, 9.838, 21.856], [0.537, 3.29, 14.699], [1.783, 9.794, 23.811], [5.36, 4.253, 17.231], [3.528, 4.588, 21.862], [3.562, 2.818, 19.418], [0.029, 2.062, 22.054], [8.295, 2.518, 18.321], [9.873, 7.281, 17.458], [3.529, 7.308, 22.057], [8.777, 4.547, 23.816], [10.355, 2.023, 19.199], [7.033, 7.307, 22.049], [9.924, 0.265, 20.03], [0.449, 4.447, 16.227], [2.025, 8.308, 20.158], [1.783, 1.735, 23.864], [3.532, 0.589, 23.438], [5.468, 0.76, 16.935], [8.775, 6.991, 23.875], [7.186, 6.901, 18.577], [6.729, 2.312, 17.006], [8.716, 3.562, 20.207], [3.535, 9.833, 21.857], [7.029, 5.841, 23.444], [8.777, 3.177, 22.342], [1.413, 5.946, 19.415], [9.495, 5.607, 15.384], [2.738, 0.92, 19.372], [7.915, 7.664, 15.344], [7.028, 0.591, 23.443], [8.778, 8.427, 22.34], [3.217, 7.514, 17.929], [1.776, 4.543, 23.816], [8.783, 9.8, 23.808], [4.244, 2.492, 17.442], [8.085, 6.258, 16.724], [1.778, 8.424, 22.34], [6.911, 4.227, 18.575], [0.426, 9.796, 18.691], [8.108, 0.688, 19.344], [5.277, 1.74, 23.87], [5.278, 3.179, 22.342], [5.282, 8.425, 22.341], [1.773, 6.986, 23.87], [7.03, 9.837, 21.859], [0.024, 5.839, 23.445], [7.576, 5.397, 19.972], [1.852, 3.389, 20.328], [1.78, 3.177, 22.34], [3.526, 5.839, 23.447], [3.092, 7.932, 15.234], [8.777, 1.74, 23.869], [7.03, 4.585, 21.861], [0.084, 7.622, 19.218], [5.36, 10.388, 18.746], [5.317, 10.488, 15.059], [7.134, 9.325, 14.211], [9.009, 8.69, 20.196], [2.31, 1.032, 12.958], [4.174, 4.932, 18.912], [1.452, 3.484, 17.738], [7.023, 9.09, 19.202], [1.47, 8.931, 11.963], [10.335, 7.597, 15.016], [3.492, 5.538, 13.376], [9.447, 4.24, 17.697], [10.082, 4.776, 10.521], [1.296, 1.17, 17.52], [3.187, 10.047, 14.833], [0.208, 1.382, 13.996], [8.505, 0.573, 14.551], [4.152, 8.908, 11.551], [7.692, 5.42, 13.189]]}, "structure_after_r2SCAN": {"cell_angstrom": [10.5, 10.5, 29.0], "elements": "Si O O O O Si Si O O O Si O Si O O Si Si O Si Si O O O O O O O Si O O Si O O O O O O O Si O Si Si O O Si O Si O O O O Si O O O O Si O O O Si O O Si O O Si O O Si Si Si O Hf Hf O O O O O O O O Hf O Hf O O O O O Hf O Hf O Hf O O O O O Hf Hf O O Hf Hf O O O O O Hf Hf O O O O Hf Hf O O O O Hf Hf O O O O Hf Hf O O Hf Hf O Hf Hf O O O Hf O O Y O O O O Y O Y Rb O O Y Y Y O O Rb", "tags": "000001011011011100101010101100101100001101100101011011011110000110100100221222121111112221212121122121112212111222111122122112111222222112212211111111111111111111", "positions_angstrom": [[2.89, 8.423, 5.7], [7.888, 6.806, 6.049], [8.286, 2.009, 7.027], [9.665, 8.575, 5.552], [4.387, 8.602, 5.125], [3.51, 6.447, 15.788], [6.776, 9.222, 8.582], [5.969, 2.124, 10.449], [1.072, 6.199, 12.56], [8.072, 8.752, 7.718], [2.647, 9.259, 10.823], [10.401, 7.108, 10.347], [1.938, 3.24, 6.768], [7.182, 0.189, 9.102], [7.793, 9.853, 16.345], [9.053, 5.749, 9.859], [1.843, 8.073, 8.242], [3.144, 2.26, 6.288], [10.302, 8.548, 11.276], [1.388, 6.0, 6.242], [9.891, 1.228, 16.292], [4.971, 0.527, 5.535], [2.247, 5.335, 10.33], [1.742, 9.541, 5.343], [2.0, 0.259, 15.03], [8.966, 5.626, 8.237], [7.793, 5.924, 10.702], [9.114, -0.011, 15.588], [0.643, 9.047, 7.7], [0.4, 2.81, 6.463], [9.92, 0.836, 10.061], [2.182, 4.626, 6.005], [6.171, 7.922, 12.539], [4.515, 5.184, 15.627], [7.006, 9.18, 5.29], [5.868, 2.868, 5.98], [1.496, 6.551, 7.774], [10.315, 5.756, 5.945], [2.742, 3.935, 9.693], [6.15, 8.405, 9.822], [8.16, 8.385, 6.124], [7.038, 0.905, 10.529], [9.846, 9.712, 10.208], [10.125, 0.452, 6.073], [8.85, 5.644, 6.613], [0.518, 1.358, 11.156], [0.329, 9.528, 6.163], [2.373, 8.108, 9.729], [4.987, 1.571, 8.039], [3.94, 9.954, 16.628], [4.325, 3.938, 9.378], [9.874, 1.693, 7.044], [2.597, 0.2, 10.056], [6.484, 10.311, 11.59], [2.157, 7.042, 5.265], [8.553, 1.466, 10.737], [5.742, 8.833, 11.348], [2.624, 2.816, 10.845], [9.418, 8.397, 12.562], [5.635, 9.435, 7.455], [4.702, 1.822, 6.446], [6.578, 3.609, 8.341], [3.113, 8.473, 7.317], [0.853, 5.786, 11.076], [10.214, 9.393, 15.145], [1.97, 3.516, 8.352], [2.18, 1.325, 11.181], [10.328, 1.296, 8.529], [8.047, 4.34, 6.149], [5.417, 2.79, 9.073], [7.188, 3.207, 6.871], [5.518, 9.542, 5.842], [4.081, 1.762, 21.397], [0.581, 0.292, 22.79], [3.857, 6.247, 19.12], [7.577, 1.762, 21.401], [5.826, 4.249, 23.167], [5.832, 6.691, 23.218], [5.42, 7.84, 19.459], [5.833, 9.499, 23.163], [7.137, 4.699, 15.335], [1.999, 5.867, 15.481], [9.95, 5.736, 19.236], [4.02, 9.369, 18.581], [5.855, 2.634, 19.657], [0.734, 3.946, 18.858], [0.578, 4.29, 21.21], [0.575, 7.013, 21.404], [0.586, 9.541, 21.206], [0.844, 2.868, 14.117], [2.334, 9.496, 23.161], [5.836, 3.944, 16.619], [4.078, 4.291, 21.211], [4.125, 2.551, 18.886], [0.579, 1.765, 21.404], [8.781, 2.286, 17.76], [10.413, 7.012, 16.846], [4.079, 7.011, 21.407], [9.327, 4.25, 23.165], [10.874, 1.776, 18.602], [7.583, 7.009, 21.398], [10.46, 0.012, 19.412], [0.925, 4.134, 15.565], [2.558, 8.044, 19.535], [2.333, 1.438, 23.213], [4.082, 0.292, 22.788], [5.874, 0.504, 16.458], [9.325, 6.694, 23.225], [7.712, 6.702, 18.036], [7.15, 2.076, 16.518], [9.215, 3.326, 19.57], [4.085, 9.536, 21.206], [7.579, 5.543, 22.794], [9.327, 2.88, 21.692], [1.935, 5.685, 18.813], [9.914, 5.266, 14.82], [3.242, 0.677, 18.865], [8.316, 7.314, 15.021], [7.578, 0.294, 22.792], [9.329, 8.129, 21.689], [3.732, 7.137, 17.3], [2.327, 4.246, 23.166], [9.333, 9.502, 23.158], [4.644, 2.207, 16.886], [8.527, 5.78, 16.244], [2.328, 8.127, 21.689], [7.494, 4.148, 17.855], [0.956, 9.55, 18.07], [8.642, 0.445, 18.756], [5.827, 1.443, 23.22], [5.828, 2.882, 21.692], [5.832, 8.127, 21.691], [2.323, 6.688, 23.219], [7.58, 9.539, 21.209], [0.574, 5.542, 22.795], [8.093, 5.203, 19.382], [2.388, 3.139, 19.692], [2.33, 2.88, 21.69], [4.076, 5.541, 22.797], [3.659, 7.597, 14.656], [9.327, 1.442, 23.219], [7.58, 4.287, 21.21], [0.615, 7.369, 18.587], [5.852, 10.193, 18.305], [5.73, 10.295, 14.597], [7.518, 8.952, 13.91], [9.549, 8.433, 19.566], [2.634, 0.732, 12.568], [4.719, 4.639, 18.307], [1.923, 3.255, 17.104], [7.538, 8.867, 18.622], [1.332, 9.001, 11.784], [10.643, 7.306, 14.543], [4.435, 5.666, 12.68], [9.952, 3.977, 17.073], [10.224, 4.738, 10.478], [1.887, 0.961, 17.008], [3.682, 9.7, 14.337], [0.511, 0.844, 13.71], [8.663, 0.486, 14.08], [4.091, 8.995, 11.504], [8.437, 3.99, 12.895]]}, "run_times": ["melt and quench of 2 cells with the learned potential PET-MAD, 64 runs (162 atoms): 2,376 to 4,956 s each on 4 vCPUs (AMD EPYC, Intel Xeon).", "r²SCAN relaxation, 126 runs (162 atoms): 130 to 880 s each on 16 vCPUs (AMD EPYC, Intel Xeon).", "HSE06 single point, 4 runs (162 atoms): 788 to 1,684 s each on 16 vCPUs (Intel Xeon)."]}